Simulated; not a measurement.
{"step": "CH3N(C)CH2CNCH3* → CH3N(C)CH2CNCH2* + H*", "face": "Ni(111)", "about": "Part of a network of reactions for the thermal atomic layer deposition of Ni on itself. The slab was cut from the crystal at rev-vdW-DF2's lattice (a = 3.497 Å), and is 6.1 Å thick, with its lowest 50% of atoms held. It's a magnet in rev-vdW-DF2, with up to 0.7 μB on an atom, and the learned potentials that proposed its structures take no spin. In rev-vdW-DF2's tests of this slab with Cl, CO and an adatom, a finer k-mesh than the energies' moved an energy of adsorption by up to 0.01 eV (0.8%), a wider cell (where the site was the same) by 0.007 eV (0.4%), and more held layers by 0.01 eV (0.6%), where the percentages are of those energies' mean size. r²SCAN+rVV10 makes the clean slab a stronger magnet than rev-vdW-DF2 does (0.81 μB an atom against 0.65), and can stand apart on it: counted from CH₄ and H₂, it puts a C atom 0.48 eV higher, against at most 0.13 on the pure metals without spin.", "method": "Plane-wave PAW DFT in our DFT code. rev-vdW-DF2 made the structures and vibrations, from starts that learned potentials proposed, and r²SCAN+rVV10, optB88-vdW and RPBE are single points on those structures. optB88-vdW is close kin to rev-vdW-DF2, so their agreement shows little, and RPBE has no dispersion, so it binds large fragments too weakly. A star marks what is adsorbed. Each fragment is alone in its cell on a clean face, where a film that grows is crowded and rough. Energies are electronic, with no zero-point energy unless they say so. The slab is Ni64, with its lowest 32 atoms held, in a cell of 0.85 nm² by 22.5 Å, with a dipole correction. Its k-mesh is 2×2 shifted for structures and 3×3 shifted for energies, which are extrapolated from a Gaussian smearing of 0.2 eV. Each energy had a search for lower electronic states. rev-vdW-DF2's also tested for a magnet, and the other methods have spin only where it found one. Wavenumbers are with the slab held still, so by the reduced mass the stretch of a bond to one of its atoms is too low, by up to about half where that atom is much the lighter. Reactants and products are each at their lowest found, and apart, from runs that aren't among those timed here. Atoms count as bonded within 1.22 times the sum of their covalent radii plus 0.1 Å, and hollows of different stacking aren't told apart.", "search": "The learned potential PET-MAD began 18 scans and 40 guesses with the bonds half made, and refined the lowest, which it also tried at 24 other places. Another learned potential climbed from 32 copies of the lowest tops. DFT tried 4 of the lowest paths, and a lower one may exist. Moves between sites and conformers are taken to be faster than the step. One calculator jumped between all these structures, which is the likely cause of any warning on its trajectory's energy.", "known_errors": ["Against 15 barriers of small molecules on Ru, Rh, Ir and NiAl, derived from measurements (three are those of functionals that match molecular beams, one of them RPBE), the mean absolute error was 0.41 eV (46% of the mean size) in rev-vdW-DF2, 0.50 (55%) in r²SCAN+rVV10, 0.35 (39%) in optB88-vdW and 0.16 (18%) in RPBE. On average rev-vdW-DF2 put the 7 from the gas 0.56 eV (77%) too low, the 5 splittings on the surface 0.29 eV (31%) too low and the 3 recombinations 0.28 eV (22%) too high. In rev-vdW-DF2, 29 differences between them of over 0.2 eV (0.87 on average) were 58% off, and 86% had the right sign. So rev-vdW-DF2 missed our pass mark (0.2 eV and 25%, with differences under 50% off and 85% right in sign). RPBE met it. Trends between faces are barely tested. No measured case had a halogen, a precursor or a large ligand, or was on Mo or a silicide.", "A random 162 steps were searched again on PET-MAD alone, about three times as hard and from another seed. In rev-vdW-DF2 its top was over 0.1 eV lower (about 14% of a typical barrier) in 24, and that much higher in 11. Only 10 of the lower ones were converged saddles that lead to the products, and those were at most 0.5 eV lower.", "As a test of the program alone, VASP made r²SCAN+rVV10 single points on the same structures for 1099 steps of smaller fragments without spin. Its barriers differed from our DFT code's by a mean 0.004 eV (0.6% of their mean size), and by at most 0.03."], "outcome": "The top is a saddle that was converged on DFT's forces, with a negative curvature along its mode. DFT relaxations from its two sides gave the structures before and after it. Those could stop at 0.05 eV/Å, so either may be a shelf and no true minimum.", "top_above_the_reactants_eV": {"rev-vdW-DF2": 1.16, "r²SCAN+rVV10": 1.21, "optB88-vdW": 1.25, "RPBE": 1.35, "range": "0.19 eV, 15% of their mean size (0.09 eV without RPBE)"}, "reaction_energy_eV": {"rev-vdW-DF2": 0.43, "r²SCAN+rVV10": 0.52, "optB88-vdW": 0.51, "RPBE": 0.63, "range": "0.20 eV, 38% of their mean size (0.09 eV without RPBE)", "signs": "agree"}, "rates": {"about": "By transition-state theory, at kT/h over the highest in free energy of the top and the two sides, with no tunnelling, diffusion or count of equivalent paths. Where two fragments meet, a constant is per site, and is to be multiplied by both coverages. The adsorbate's atoms vibrate harmonically on a rigid slab, with imaginary modes and those under 50 cm⁻¹ raised to that, which understates the entropy of what is loosely bound.", "°C": [200, 300, 400], "forward": {"rev-vdW-DF2_zero_point_change_to_the_top_eV": -0.19, "rev-vdW-DF2_prefactor_over_the_top_at_300_°C_per_s": "3.1e+12", "log10_rate_constant_per_s": {"rev-vdW-DF2": [2.1, 3.9, 5.3], "r²SCAN+rVV10": [1.6, 3.5, 4.9], "optB88-vdW": [1.1, 3.2, 4.6], "RPBE": [0.1, 2.3, 3.9], "range": [2.0, 1.6, 1.4], "range_without_RPBE": [1.0, 0.7, 0.7]}}, "backward": {"rev-vdW-DF2_zero_point_change_to_the_top_eV": -0.03, "rev-vdW-DF2_prefactor_over_the_top_at_300_°C_per_s": "1.1e+13", "log10_rate_constant_per_s": {"rev-vdW-DF2": [5.5, 6.9, 7.8], "r²SCAN+rVV10": [5.9, 7.2, 8.1], "optB88-vdW": [5.3, 6.7, 7.7], "RPBE": [5.6, 7.0, 7.9], "range": [0.6, 0.5, 0.4], "range_without_RPBE": [0.6, 0.5, 0.4]}}}, "in_rev-vdW-DF2": {"apart": {"CH3N(C)CH2CNCH3*": "C to 3 Ni; C to 2 Ni; N to 2 Ni", "CH3N(C)CH2CNCH2*": "C to 3 Ni; C to 2 Ni; N to 2 Ni; C to 1 Ni", "H*": "H to 3 Ni"}, "along_the_path": {"before": {"eV_against_the_top_on_the_structures_mesh": -1.14, "parting_C12–H15_Å": 1.1, "bonded": "C to 3 Ni; C to 2 Ni; N to 2 Ni"}, "top": {"eV_against_the_top_on_the_structures_mesh": 0.0, "parting_C12–H15_Å": 1.56, "bonded": "C to 3 Ni; C to 2 Ni; N to 2 Ni; C to 1 Ni; H to 1 Ni"}, "after": {"eV_against_the_top_on_the_structures_mesh": -0.61, "parting_C12–H15_Å": 2.49, "bonded": "C to 3 Ni; C to 2 Ni; N to 2 Ni; C to 1 Ni; H to 3 Ni"}}, "at_the_top": {"bonds_to_the_slab_Å": {"C1–Ni(s)": [1.83, 1.88, 1.89], "C10–Ni(s)": [1.88, 1.98], "N11–Ni(s)": [1.9, 2.06], "C12–Ni(s)": [2.2], "H15–Ni(s)": [1.57]}, "own_bonds_Å": {"C1–N2": 1.35, "N2–C3": 1.46, "N2–C7": 1.47, "C7–C10": 1.52, "C10–N11": 1.38, "N11–C12": 1.42}, "bader_charge_e": -0.78, "bader_charges_e": {"C1": 0.09, "N2": -1.08, "C3": 0.34, "C7": 0.34, "C10": 0.19, "N11": -1.08, "C12": 0.25}, "work_function_eV": {"clean": 5.33, "with_it": 3.59}, "d_band_centre_of_the_bonded_atoms_when_clean_eV": -1.46, "moment_of_the_cell_μB": {"clean": 41.45, "with_it": 38.01}, "largest_move_of_a_slab_atom_Å": 0.21, "wavenumbers_cm-1": "1001i 55 113 144 148 185 226 234 258 327 339 360 377 414 430 497 608 654 732 876 900 925 1011 1040 1073 1086 1126 1155 1183 1230 1267 1360 1390 1396 1417 1427 1470 1601 2851 2905 2910 2950 2973 3041 3044", "structure_Å": "C1 0.00 0.00 1.25; N2 -0.19 0.49 2.49; C3 0.13 -0.31 3.67; H4 0.59 0.32 4.44; H5 0.82 -1.10 3.37; H6 -0.78 -0.77 4.09; C7 -0.97 1.72 2.72; H8 -1.99 1.43 3.05; H9 -0.49 2.27 3.55; C10 -1.06 2.62 1.50; N11 -1.73 3.82 1.53; C12 -2.95 4.19 2.17; H13 -3.34 3.44 2.88; H14 -2.93 5.20 2.58; H15 -4.23 3.92 1.32; Ni(s) 1.38 0.54 0.08; Ni(s) 0.11 -1.56 0.21; Ni(s) -1.16 0.52 -0.07; Ni(s) 0.16 2.68 0.07; Ni(s) -2.33 2.60 -0.02; Ni(s) -1.08 4.84 0.07; Ni(s) -3.63 4.83 0.17"}}, "run_times": ["a search for a fragment's poses with the learned potential PET-MAD (79 atoms): 803 s on 16 vCPUs (Intel Xeon).", "a search for a step's saddles with the learned potential PET-MAD (79 atoms): 1,235 s on 16 vCPUs (Intel Xeon).", "rev-vdW-DF2 search for a saddle and its ends in our DFT code, with the learned potential PET-MAD choosing the steps, 2 runs (79 atoms): 1,248 to 1,483 s each on 16 vCPUs (AMD EPYC, Intel Xeon).", "rev-vdW-DF2 relaxation of a slab in our DFT code (64 atoms): 78 s on 16 vCPUs (AMD EPYC).", "rev-vdW-DF2 single point on a slab in our DFT code, with a search for lower electronic states, 3 runs (64 to 79 atoms): 145 to 248 s each on 16 vCPUs (AMD EPYC, Intel Xeon).", "r²SCAN+rVV10 single point on a slab in our DFT code, with a search for lower electronic states, 2 runs (64 to 79 atoms): 406 to 550 s each on 16 vCPUs (AMD EPYC, Intel Xeon).", "optB88-vdW single point on a slab in our DFT code, with a search for lower electronic states, 2 runs (64 to 79 atoms): 158 to 286 s each on 16 vCPUs (AMD EPYC).", "RPBE single point on a slab in our DFT code, with a search for lower electronic states, 2 runs (64 to 79 atoms): 316 to 519 s each on 16 vCPUs (Intel Xeon).", "searches for saddles and their ends with a learned potential, and not DFT (79 atoms): 18 s on one shared H100.", "rev-vdW-DF2 force constants of an adsorbate by finite differences in our DFT code, 3 runs (79 atoms): 922 to 2,138 s each on 16 vCPUs (AMD EPYC, Intel Xeon)."]}